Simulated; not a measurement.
{"formula": "Ni2Al2Se5", "space_group": "P-3m1", "property": "band gap", "method": {"name": "HSE06, without phonons or spin–orbit coupling", "program": "dft", "known_error": "In our tests on 44 magnetic insulators of 3d metals, HSE06 missed the measured gap, mostly an edge of absorption, by 0.7 eV on average, and was usually too wide."}, "notes": ["HSE06 can open a false gap in a magnetic chalcogenide, pnictide or intermetallic compound of V, Cr, Fe, Co or Ni that is really a metal, or make a real gap far too wide: in one of our tests three times the measured one.", "The remaining notes are on the crystal's structure and ground state.", "r²SCAN's large moments can open a gap in a chalcogenide or pnictide of Fe, Co or Ni that is really a metal, as FeSe is, though a real gap may also be over twice as wide.", "r²SCAN+rVV10 can choose the wrong magnetic order, or give one to a crystal that really has none."], "values": {"band_gap_eV": 1.75, "gap_type": "indirect", "valence_top_at": "A", "conduction_bottom_at": "L", "least_direct_gap_eV": 2.16, "least_direct_gap_at": "Γ"}, "structure": {"cell": {"a": 3.743, "c": 15.539}, "sites": [["Ni", "2d", "1/3", "2/3", 0.0943], ["Al", "2d", "1/3", "2/3", 0.6805], ["Se", "1a", 0, 0, 0], ["Se", "2d", "1/3", "2/3", 0.3914], ["Se", "2d", "1/3", "2/3", 0.8292]], "relaxed_in": "r²SCAN+rVV10", "starting_structure": "a calculated one from the Alexandria database"}, "ground_state": {"method": "r²SCAN+rVV10", "program": "dft", "energy_above_hull_meV_per_atom": 23, "band_gap_eV": 0.66, "magnetic_order": "antiferromagnetic"}, "run_times": {"this_property": ["HSE06 single point with band energies (9 atoms, 36 k-points, bands at 6 k-points, spin-polarised): 61 s on 16 vCPUs (AMD EPYC)."]}}